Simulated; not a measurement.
{"formula": "La4AsSe3", "space_group": "I4/mmm", "property": "surface energy and work function", "of": {"face": "(1 0 1)", "termination": "half a plane of LaSe, with LaSe at 1.38 Å and LaAs at 2.73 Å beneath it as cut"}, "method": {"name": "r²SCAN+rVV10 on a slab", "program": "dft", "known_error": "In our r²SCAN tests, work functions were 0.2 eV too low on average and up to 0.7 (37 faces of 16 crystals), and five elements' mean surface energies within 21% of measurement; compounds' are untested."}, "notes": ["The surface stress is rough: in our test on one face of a metal, it went from 0.8 to 1.9 N/m with the mesh and the thickness.", "The cut leaves half of one plane on each side, and a face that ends in a whole plane can have very different values.", "The cut breaks 12.0 La–Se (3.05 to 3.10 Å) and 2.4 La–As (3.05 Å) bonds per nm², for the two new faces together.", "The slab is bare and stoichiometric. A learned potential (PET-OMat) chose its cut and starting positions, from which r²SCAN+rVV10 relaxed it. A reconstruction may have been missed, and no other thickness was tried."], "structure": {"cell": {"a": 6.103, "c": 12.201}, "sites": [["La", "4c", 0, 0.5, 0], ["La", "4e", 0, 0, 0.2462], ["As", "2a", 0, 0, 0], ["Se", "2b", 0, 0, 0.5], ["Se", "4d", 0, 0.5, 0.25]], "relaxed_in": "r²SCAN+rVV10", "starting_structure": "a calculated one from the Alexandria database", "slab": {"atoms": 48, "thickness_A": 16.4, "surface_cell": {"a": 6.1, "b": 13.64, "gamma": 90.0}}}, "values": {"surface_energy_J_per_m2": 1.04, "work_function_eV": 2.34, "tensile_surface_stress_averaged_over_directions_N_per_m": 0.8, "outer_atoms_move_out_from_slab_middle_A": {"Se": 0.08, "La": -0.24}}, "ground_state": {"method": "r²SCAN+rVV10", "program": "dft", "energy_above_hull_meV_per_atom": 2, "magnetic_order": "none"}, "notes_on_the_results": {"notes": ["Another cut of this face gives 1.02 J/m², as the mean of its two sides."]}, "run_times": {"this_property": ["The learned potential PET-OMat, first guess at the structure, which DFT may not use (8 atoms): 7 s on 4 vCPUs (Intel Xeon).", "The learned potential PET-OMat, screening and relaxations of candidate slabs, 3 runs (at most 112 atoms): from 20 s (1 face) to 96 s (12 faces) on 16 vCPUs, summing to 2.8 min.", "r²SCAN+rVV10 relaxation in a fixed cell, 4 runs (cell with vacuum): from 30 s (24 atoms, 36 k-points, 5 steps) to 76 s (48 atoms, 18 k-points, 5 steps) on 16 vCPUs (AMD EPYC), summing to 3.1 min.", "r²SCAN+rVV10 single point, 8 runs: from 18 s (8 atoms, 972 k-points) to 84 s (8 atoms, 990 k-points) on 16 vCPUs (AMD EPYC), summing to 5.9 min.", "Together these used 3.2 vCPU-hours.", "These runs were for 4 cuts of its faces together."]}}